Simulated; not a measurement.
{"material": "amorphous Ta₀.₉Al₀.₁O₂.₀₆N₀.₂₃ on GaN", "family": "amorphous insulators on GaN and silicon carbide", "design": {"channel": "GaN", "host": "Ta", "guest": "Al", "share": 0.1, "nitrogen": 0.1}, "what": "one cell of amorphous Ta₀.₉Al₀.₁O₂.₀₆N₀.₂₃", "formula": "Al3Ta28N7O64", "method": "Quenched from the melt with the learned potential PET-MAD, which also gave the vibrations, and relaxed with its cell in r²SCAN (our DFT code). The gap with vibrations is from one snapshot, so its difference from the gap at rest is noisy. A gap is at Γ. It passes over one filled level for every 20 anions, and up to as many empty ones that are spread over fewer than ten atoms. The optical permittivity is from r²SCAN in VASP.", "check_against_measurements": {"summary": "Barriers for holes were compared with 18 photoemission values from three groups, mostly of simple oxides on GaN. A change of insulator within one group's values was 0.63 eV off, against 1.03 eV for predicting no change, but among the metal oxides alone it was hardly better than predicting no change. Barriers for electrons failed the same check (1.6 eV off, no better than no change), and oxynitrides, the interface's own dipole and the other properties are unchecked.", "properties": {"barrier for holes": {"bar": "missed, with an error in a change of 0.63 eV, where 0.5 was allowed and predicting no change gives 1.03", "least_change_taken_as_resolved": "0.65 eV"}}, "failed": {"barrier for electrons": "an error in a change of 1.63 eV, against a bar of 0.50 and 1.60 for predicting no change"}}, "known_limit": "Against 12 measured cases on GaN and SiC, ten of this method's conduction edges were within about 0.8 eV, as often high as low. MgO's was about 3 eV too low, and that of an oxide of Al and Ti 1.5 eV too high. So a change in the barrier for electrons between insulators was no better than predicting none.", "caveats": ["By our own rule, a cell is partly crystallised if its cations' strongest Bragg peak is over half a perfect crystal's. Glassy ones have 0.15 to 0.4 of it, and some lie between.", "The hybrid's gaps of these glasses can miss those of real films by about 2 eV either way. Silica's is 9.9 eV against a measured 8.9 (Afanas'ev and Stesmans, 2000), and MgO's barriers on GaN are 2.3 eV for holes and 0.1 for electrons, against a measured 1.2 and 2.8 (Supardan and colleagues, 2019)."], "quench_ps": 13.8, "partly_crystallised": false, "density_g_cm3": 6.737, "optical_permittivity_zz": 3.938, "gap_ev": {"r2scan": 3.664, "hse06": 4.622, "dielectric_dependent_pbe0": 5.416, "dielectric_dependent_pbe0_with_vibrations": 5.145}, "cations": {"Al": {"anions_around": 4.333, "median_bond_angstrom": 1.768}, "Ta": {"anions_around": 5.5, "median_bond_angstrom": 1.97}}, "largest_force_left_ev_angstrom": 0.025, "structure_from_learned_potential": {"lattice_angstrom": [[11.624, 0.0, 0.0], [0.0, 11.624, 0.0], [0.0, 0.0, 11.624]], "sites_fractional": [["O", 0.145, 0.5129, 0.1795], ["O", 0.8408, 0.893, 0.0684], ["O", 0.437, 0.4832, 0.0893], ["N", 0.7034, 0.6751, 0.6539], ["Ta", 0.5366, 0.9065, 0.7913], ["O", 0.2908, 0.1758, 0.3438], ["N", 0.047, 0.2299, 0.2393], ["O", 0.8457, 0.2041, 0.0812], ["O", 0.5551, 0.3454, 0.6951], ["Ta", 0.6961, 0.3544, 0.7893], ["Al", 0.872, 0.7468, 0.0467], ["Ta", 0.4056, 0.2924, 0.6427], ["O", 0.3294, 0.3013, 0.8046], ["O", 0.4871, 0.1531, 0.5997], ["Ta", 0.6719, 0.687, 0.8344], ["O", 0.4258, 0.2044, 0.9995], ["O", 0.1194, 0.8539, 0.8168], ["Ta", 0.6101, 0.6121, 0.5321], ["O", 0.5315, 0.0721, 0.821], ["O", 0.5501, 0.9016, 0.6197], ["O", 0.8541, 0.3951, 0.8561], ["O", 0.1042, 0.0367, 0.3526], ["O", 0.2792, 0.6458, 0.0632], ["O", 0.2857, 0.3248, 0.1284], ["Ta", 0.2576, 0.4744, 0.7975], ["O", 0.7097, 0.1986, 0.8183], ["Ta", 0.3733, 0.2026, 0.2122], ["Ta", 0.0283, 0.6274, 0.4632], ["O", 0.3034, 0.4458, 0.6427], ["O", 0.0118, 0.6857, 0.0678], ["O", 0.7883, 0.9404, 0.5354], ["O", 0.1799, 0.5449, 0.4602], ["N", 0.6091, 0.3498, 0.9403], ["O", 0.5332, 0.9041, 0.9636], ["Ta", 0.5473, 0.9428, 0.118], ["Ta", 0.2757, 0.8048, 0.0793], ["O", 0.598, 0.0146, 0.4089], ["Al", 0.494, 0.4569, 0.2319], ["Ta", 0.1239, 0.0435, 0.1881], ["Ta", 0.8114, 0.0405, 0.1238], ["O", 0.4143, 0.3595, 0.49], ["O", 0.4901, 0.3076, 0.2468], ["Ta", 0.0034, 0.5812, 0.1899], ["N", 0.3354, 0.9831, 0.4744], ["O", 0.9359, 0.4398, 0.1266], ["Ta", 0.8377, 0.4267, 0.4823], ["Ta", 0.9523, 0.4469, 0.7402], ["Ta", 0.2308, 0.9729, 0.794], ["Ta", 0.2657, 0.2477, 0.9656], ["O", 0.2809, 0.8862, 0.9468], ["O", 0.9257, 0.5189, 0.366], ["O", 0.3737, 0.9285, 0.744], ["O", 0.9286, 0.8175, 0.7251], ["O", 0.2388, 0.425, 0.9568], ["O", 0.8261, 0.6556, 0.167], ["O", 0.9707, 0.4975, 0.5731], ["O", 0.681, 0.9756, 0.2177], ["O", 0.7874, 0.8109, 0.3271], ["N", 0.8611, 0.058, 0.302], ["O", 0.4607, 0.0646, 0.1873], ["O", 0.8526, 0.2845, 0.4093], ["O", 0.2268, 0.1118, 0.8741], ["Ta", 0.2116, 0.0884, 0.497], ["Ta", 0.97, 0.1712, 0.3707], ["O", 0.107, 0.7174, 0.5882], ["Ta", 0.4849, 0.0116, 0.5237], ["O", 0.7016, 0.8584, 0.7739], ["O", 0.6499, 0.5233, 0.8048], ["O", 0.1005, 0.399, 0.7674], ["O", 0.6187, 0.7099, 0.4085], ["O", 0.9636, 0.6001, 0.783], ["O", 0.8181, 0.3734, 0.6468], ["O", 0.1625, 0.8857, 0.1678], ["O", 0.8962, 0.718, 0.5183], ["O", 0.0526, 0.1748, 0.5067], ["O", 0.4062, 0.8512, 0.1537], ["O", 0.3821, 0.5137, 0.3188], ["O", 0.1926, 0.6221, 0.7932], ["O", 0.5176, 0.7441, 0.8115], ["O", 0.6062, 0.6292, 0.9853], ["Ta", 0.7512, 0.957, 0.3737], ["Ta", 0.3372, 0.5024, 0.4722], ["O", 0.9938, 0.0453, 0.1014], ["O", 0.6163, 0.5425, 0.2379], ["O", 0.41, 0.5229, 0.8441], ["N", 0.6614, 0.0772, 0.0401], ["Ta", 0.5282, 0.4961, 0.9494], ["O", 0.6096, 0.7848, 0.1621], ["Ta", 0.6881, 0.6863, 0.2514], ["Ta", 0.5845, 0.1736, 0.9359], ["O", 0.2431, 0.1187, 0.1071], ["Al", 0.2734, 0.4905, 0.0962], ["N", 0.6887, 0.4836, 0.4741], ["O", 0.4446, 0.6013, 0.5437], ["O", 0.8062, 0.7083, 0.9187], ["O", 0.1731, 0.012, 0.6461], ["Ta", 0.0692, 0.7231, 0.7412], ["O", 0.0481, 0.688, 0.3166], ["O", 0.0939, 0.2613, 0.9897], ["Ta", 0.8065, 0.8073, 0.6276], ["Ta", 0.981, 0.287, 0.1004], ["O", 0.2732, 0.2084, 0.5847]]}, "structure_after_r2scan": {"lattice_angstrom": [[11.465, 0.315, 0.215], [0.315, 11.65, -0.193], [0.215, -0.193, 11.586]], "sites_fractional": [["O", 0.1543, 0.5235, 0.1903], ["O", 0.8471, 0.8897, 0.0746], ["O", 0.4348, 0.4824, 0.0937], ["N", 0.7122, 0.6699, 0.6667], ["Ta", 0.5176, 0.8914, 0.8048], ["O", 0.2866, 0.1883, 0.3412], ["N", 0.044, 0.2234, 0.2274], ["O", 0.8274, 0.2117, 0.0899], ["O", 0.5599, 0.3413, 0.6918], ["Ta", 0.7003, 0.3444, 0.7874], ["Al", 0.8697, 0.7407, 0.0584], ["Ta", 0.4112, 0.2935, 0.6405], ["O", 0.3305, 0.3003, 0.8042], ["O", 0.4907, 0.1444, 0.6076], ["Ta", 0.6736, 0.6815, 0.8466], ["O", 0.4257, 0.2062, 0.0022], ["O", 0.1272, 0.8664, 0.8197], ["Ta", 0.6074, 0.6151, 0.5516], ["O", 0.5226, 0.0581, 0.8341], ["O", 0.5901, 0.8854, 0.6348], ["O", 0.853, 0.3919, 0.855], ["O", 0.1152, 0.0291, 0.3198], ["O", 0.2846, 0.6494, 0.0458], ["O", 0.2783, 0.3282, 0.1243], ["Ta", 0.2489, 0.485, 0.803], ["O", 0.7096, 0.1862, 0.8101], ["Ta", 0.371, 0.2107, 0.2041], ["Ta", 0.0178, 0.6347, 0.4744], ["O", 0.3023, 0.4471, 0.649], ["O", 0.0113, 0.6774, 0.0754], ["O", 0.7985, 0.9457, 0.5363], ["O", 0.1789, 0.5528, 0.4724], ["N", 0.6074, 0.3441, 0.9382], ["O", 0.5563, 0.8826, 0.9713], ["Ta", 0.5527, 0.9399, 0.1228], ["Ta", 0.2957, 0.8061, 0.034], ["O", 0.5961, 0.9932, 0.4261], ["Al", 0.4943, 0.4579, 0.2338], ["Ta", 0.1223, 0.0424, 0.1585], ["Ta", 0.8104, 0.043, 0.1231], ["O", 0.4221, 0.3614, 0.492], ["O", 0.4879, 0.3083, 0.2402], ["Ta", 0.0029, 0.5811, 0.2007], ["N", 0.3462, 0.9864, 0.4672], ["O", 0.9439, 0.4367, 0.1343], ["Ta", 0.8389, 0.427, 0.4836], ["Ta", 0.9489, 0.4555, 0.7411], ["Ta", 0.2362, 0.9766, 0.7712], ["Ta", 0.2633, 0.2507, 0.9582], ["O", 0.3424, 0.8773, 0.8933], ["O", 0.9233, 0.5223, 0.3705], ["O", 0.3882, 0.9382, 0.6951], ["O", 0.9117, 0.8351, 0.7335], ["O", 0.2298, 0.4293, 0.9585], ["O", 0.8215, 0.651, 0.175], ["O", 0.967, 0.4992, 0.5735], ["O", 0.6817, 0.9819, 0.2226], ["O", 0.7857, 0.8052, 0.3336], ["N", 0.8633, 0.053, 0.2982], ["O", 0.456, 0.0646, 0.1857], ["O", 0.8574, 0.2845, 0.4058], ["O", 0.2378, 0.1078, 0.8646], ["Ta", 0.2242, 0.1036, 0.4795], ["Ta", 0.9713, 0.1614, 0.3593], ["O", 0.0982, 0.7287, 0.598], ["Ta", 0.483, 0.9949, 0.5484], ["O", 0.6962, 0.849, 0.8033], ["O", 0.6485, 0.5161, 0.8088], ["O", 0.0992, 0.4068, 0.7683], ["O", 0.6185, 0.7101, 0.4286], ["O", 0.9574, 0.6097, 0.7817], ["O", 0.8221, 0.3725, 0.6462], ["O", 0.1625, 0.8888, 0.0981], ["O", 0.8862, 0.7253, 0.5328], ["O", 0.0546, 0.1599, 0.4944], ["O", 0.3993, 0.8562, 0.1349], ["O", 0.387, 0.5205, 0.3309], ["O", 0.1814, 0.6321, 0.8018], ["O", 0.513, 0.7294, 0.8056], ["O", 0.5954, 0.6287, 0.992], ["Ta", 0.7544, 0.9538, 0.3792], ["Ta", 0.3386, 0.5092, 0.484], ["O", 0.9867, 0.0578, 0.0764], ["O", 0.6153, 0.5405, 0.2426], ["O", 0.4047, 0.5205, 0.8482], ["N", 0.6591, 0.0698, 0.0394], ["Ta", 0.5255, 0.4952, 0.9482], ["O", 0.6004, 0.7871, 0.1869], ["Ta", 0.6817, 0.6822, 0.2671], ["Ta", 0.5867, 0.1666, 0.9337], ["O", 0.2456, 0.1216, 0.0969], ["Al", 0.2733, 0.4963, 0.0925], ["N", 0.6839, 0.4838, 0.4819], ["O", 0.4387, 0.6079, 0.5611], ["O", 0.8045, 0.6958, 0.9344], ["O", 0.1765, 0.0189, 0.635], ["Ta", 0.0527, 0.7417, 0.749], ["O", 0.0357, 0.6924, 0.327], ["O", 0.0915, 0.2596, 0.9802], ["Ta", 0.778, 0.8243, 0.6443], ["Ta", 0.9708, 0.2816, 0.095], ["O", 0.2755, 0.2146, 0.5799]]}, "run_times": ["r²SCAN and HSE06 on the channel's crystal in our DFT code (4 atoms): 11 s on 16 vCPUs (Intel Xeon).", "melt, quench and vibrations of the glass with PET-MAD, 6 runs (102 atoms): 1,990 to 2,367 s each on 4 vCPUs (AMD EPYC).", "r²SCAN relaxation of the glass in our DFT code, 6 runs (102 atoms): 331 to 698 s each on 16 vCPUs (Intel Xeon).", "levels of the glass in our DFT code, once with HSE06 and twice with dielectric-dependent PBE0, 6 runs (102 atoms): 320 to 874 s each on 16 vCPUs (Intel Xeon).", "melt and quench of the insulator on the channel with PET-MAD, 10 runs (282 atoms): 1,051 to 4,393 s each on 16 vCPUs (AMD EPYC, Intel Xeon).", "r²SCAN relaxation of the stack in our DFT code, 10 runs (372 atoms): 509 to 1,894 s each on 16 vCPUs (Intel Xeon)."]}